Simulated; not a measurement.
{"formula": "CaMg6VO8", "space_group": "P4/mmm", "property": "infrared spectrum", "method": {"name": "r²SCAN+U (U = 1 eV on V), from the harmonic vibrations at Γ and the Born charges, with those charges from Berry phases, and with the electronic permittivity in HSE06", "program": "dft", "known_error": "In our tests of r²SCAN on 200 measured infrared and Raman lines of 41 crystals, half of the frequencies were within 1.6% and nine in ten within 7%, soft ones worst, but no intensity was compared with a measurement; none of those tests was on a magnet."}, "notes": ["In our tests HSE06's electronic permittivity was 5% below the measured one in MnO, and 7 to 25% below PBEsol+U's in four oxides.", "By symmetry, the optical modes are 3A1g + B1g + 4Eg, seen in Raman spectra alone; 8A2u + 11Eu, seen in infrared spectra alone; and 3B2u, seen in neither.", "Only a few kinds of bond are examined in naming a mode's motion, so it may also stretch others.", "The lines are at their harmonic, transverse frequencies. Stability away from Γ wasn't calculated. Intensities are areas, averaged over directions and for a mole of the formula as it's written. A relative one has the largest as 100, and is null where symmetry forbids the line. Brackets give the direction of the field that is absorbed. Only the main shares of the kinetic energy are given.", "The remaining notes are on the crystal's structure and ground state.", "In our tests on oxides, the gap in r²SCAN with a U missed measured ones by 0.5 eV on average, and was about as often too wide as too narrow.", "r²SCAN+U can choose the wrong magnetic order, or give one to a crystal that really has none."], "caution": "The crystal's structure or ground state is in some doubt; see the notes after the results.", "structure": {"cell": {"a": 4.327, "c": 8.589}, "sites": [["Ca", "1a", 0, 0, 0], ["Mg", "1b", 0, 0, 0.5], ["Mg", "1d", 0.5, 0.5, 0.5], ["Mg", "4i", 0, 0.5, 0.2574], ["V", "1c", 0.5, 0.5, 0], ["O", "2e", 0, 0.5, 0.5], ["O", "2f", 0, 0.5, 0], ["O", "2g", 0, 0, 0.2651], ["O", "2h", 0.5, 0.5, 0.2552]], "relaxed_in": "r²SCAN+U (U = 1 eV on V)", "starting_structure": "a calculated one from the Materials Project"}, "values": {"infrared_active_lines": 19, "strongest_line_cm-1": 312, "its_intensity_km_per_mol": 4607, "total_intensity_km_per_mol": 9876, "highest_polar_longitudinal_frequency_cm-1": 724, "lines": [{"frequency_cm-1": 179, "symmetry": "Eu (⊥ c)", "relative_intensity": 0, "raman_active": false, "kinetic_energy": "Mg 29%, V 26%, O 24%"}, {"frequency_cm-1": 206, "symmetry": "Eg", "relative_intensity": null, "raman_active": true, "kinetic_energy": "Mg 75%, O 25%"}, {"frequency_cm-1": 206, "symmetry": "A2u (∥ c)", "relative_intensity": 5, "raman_active": false, "kinetic_energy": "V 48%, O 22%, Ca 17%"}, {"frequency_cm-1": 233, "symmetry": "Eu (⊥ c)", "relative_intensity": 3, "raman_active": false, "kinetic_energy": "Mg 28%, Ca 27%, V 25%"}, {"frequency_cm-1": 267, "symmetry": "Eu (⊥ c)", "relative_intensity": 0, "raman_active": false, "kinetic_energy": "Mg 89%"}, {"frequency_cm-1": 271, "symmetry": "B2u", "relative_intensity": null, "raman_active": false, "kinetic_energy": "O 55%, Mg 45%", "motion": "stretches Mg–O"}, {"frequency_cm-1": 274, "symmetry": "A2u (∥ c)", "relative_intensity": 3, "raman_active": false, "kinetic_energy": "O 34%, Mg 34%, Ca 31%"}, {"frequency_cm-1": 280, "symmetry": "B2u", "relative_intensity": null, "raman_active": false, "kinetic_energy": "O 53%, Mg 47%"}, {"frequency_cm-1": 303, "symmetry": "Eu (⊥ c)", "relative_intensity": 2, "raman_active": false, "kinetic_energy": "Mg 76%"}, {"frequency_cm-1": 312, "symmetry": "Eu (⊥ c)", "relative_intensity": 100, "raman_active": false, "kinetic_energy": "O 63%, Mg 37%", "motion": "stretches Mg–O"}, {"frequency_cm-1": 324, "symmetry": "A1g", "relative_intensity": null, "raman_active": true, "kinetic_energy": "Mg 77%, O 23%"}, {"frequency_cm-1": 324, "symmetry": "B1g", "relative_intensity": null, "raman_active": true, "kinetic_energy": "Mg 100%"}, {"frequency_cm-1": 324, "symmetry": "Eg", "relative_intensity": null, "raman_active": true, "kinetic_energy": "Mg 77%, O 23%", "motion": "stretches Mg–O"}, {"frequency_cm-1": 334, "symmetry": "Eg", "relative_intensity": null, "raman_active": true, "kinetic_energy": "O 56%, Mg 44%", "motion": "stretches Mg–O"}, {"frequency_cm-1": 346, "symmetry": "A2u (∥ c)", "relative_intensity": 24, "raman_active": false, "kinetic_energy": "O 44%, Ca 27%, V 21%"}, {"frequency_cm-1": 358, "symmetry": "A2u (∥ c)", "relative_intensity": 4, "raman_active": false, "kinetic_energy": "Mg 67%, O 16%"}, {"frequency_cm-1": 359, "symmetry": "Eu (⊥ c)", "relative_intensity": 1, "raman_active": false, "kinetic_energy": "Mg 85%", "motion": "stretches Mg–O"}, {"frequency_cm-1": 370, "symmetry": "Eu (⊥ c)", "relative_intensity": 0, "raman_active": false, "kinetic_energy": "O 94%", "motion": "stretches Mg–O"}, {"frequency_cm-1": 390, "symmetry": "Eu (⊥ c)", "relative_intensity": 1, "raman_active": false, "kinetic_energy": "O 93%", "motion": "stretches Mg–O"}, {"frequency_cm-1": 404, "symmetry": "A2u (∥ c)", "relative_intensity": 3, "raman_active": false, "kinetic_energy": "Mg 80%, O 15%"}, {"frequency_cm-1": 437, "symmetry": "Eu (⊥ c)", "relative_intensity": 21, "raman_active": false, "kinetic_energy": "O 78%, V 22%"}, {"frequency_cm-1": 439, "symmetry": "Eg", "relative_intensity": null, "raman_active": true, "kinetic_energy": "O 96%"}, {"frequency_cm-1": 447, "symmetry": "A2u (∥ c)", "relative_intensity": 15, "raman_active": false, "kinetic_energy": "O 81%", "motion": "stretches Mg–O"}, {"frequency_cm-1": 469, "symmetry": "B2u", "relative_intensity": null, "raman_active": false, "kinetic_energy": "O 92%", "motion": "stretches Mg–O"}, {"frequency_cm-1": 493, "symmetry": "A1g", "relative_intensity": null, "raman_active": true, "kinetic_energy": "O 97%"}, {"frequency_cm-1": 504, "symmetry": "Eu (⊥ c)", "relative_intensity": 0, "raman_active": false, "kinetic_energy": "O 91%"}, {"frequency_cm-1": 559, "symmetry": "A2u (∥ c)", "relative_intensity": 16, "raman_active": false, "kinetic_energy": "O 69%, Mg 30%", "motion": "stretches Mg–O"}, {"frequency_cm-1": 593, "symmetry": "A2u (∥ c)", "relative_intensity": 1, "raman_active": false, "kinetic_energy": "O 83%"}, {"frequency_cm-1": 634, "symmetry": "Eu (⊥ c)", "relative_intensity": 15, "raman_active": false, "kinetic_energy": "O 78%, Ca 22%"}, {"frequency_cm-1": 641, "symmetry": "A1g", "relative_intensity": null, "raman_active": true, "kinetic_energy": "O 80%, Mg 20%"}]}, "ground_state": {"method": "r²SCAN+U", "program": "dft", "energy_above_hull_meV_per_atom": 77, "magnetic_order": "antiferromagnetic"}, "notes_on_the_results": {"notes": ["The Born charges, as means over directions and each element's atoms, are 2.40 for Ca, 2.05 for Mg, 1.70 for V and −2.05 for O. A line's dipole needn't follow from the mean Born charges, since their principal values run from −2.71 to −1.51 for O.", "The remaining notes are on the crystal's structure and ground state.", "Learned potentials relaxed some other structures of this formula and put them higher, and DFT didn't calculate them, so one may still be lower.", "The lowest calculated mixture of competing phases rests on the fitted energy of V, with which that metal's compounds are usually off by 0.1 eV for each of its atoms, and seldom by over 0.3. Alloys and other metal-rich compounds of V are left out in r²SCAN+U, and one of them might lower the mixture."]}, "run_times": {"this_property": ["r²SCAN+U finite-difference Γ-point phonons with their ground state (32 atoms, 64 k-points, spin-polarised): 5.2 min on 16 vCPUs (Intel Xeon).", "r²SCAN+U single point with Berry-phase polarisation, 22 runs (32 atoms, 100 k-points, spin-polarised): 10 to 78 s each on 16 vCPUs, summing to 14 min.", "HSE06 single point (32 atoms, 18 k-points, spin-polarised): 32 s on 16 vCPUs (Intel Xeon).", "HSE06 DFPT permittivity and Born charges with their ground state (32 atoms, 18 k-points, further k-points of its own for the field's response, spin-polarised): 4.3 min on 32 vCPUs (Intel Xeon).", "Together these used 7.6 vCPU-hours."]}}